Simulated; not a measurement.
{"stack_from_the_bottom_up": "Ir(111) | B2 RuSi(110)", "subject": "The electrical resistance and the adhesion of a clean, sharp join of two conductors, as at the floor of a via in a chip's wiring.", "series": ["Sharp joins with Ir(111) (what changes is the other conductor, and with it the match of the lattices)", "Sharp joins with B2 RuSi(110) (what changes is the other conductor, and with it the match of the lattices)"], "method": {"structure": "Plane-wave PAW r²SCAN in our DFT code, at 0 K, with a smooth cutoff centred on 570 eV and no spin–orbit coupling. The slab has 135 atoms and 84 Å², with vacuum beyond it and a dipole correction. Its crystals share one plane lattice, at which each bulk was relaxed along the normal. Each lead's outer planes keep that bulk's spacing, and the upper ones move as one block. The rest was relaxed with 10 k-points in the plane and 0.2 eV of Gaussian smearing, without spin.", "search": "The learned potentials PET-MAD-XS and PET-MAD proposed forms, in 360 relaxations and short anneals. Those varied each crystal's translation and twin, and the number of each lead's atoms at its face (by whole formula units), which come from or go to its bulk. 2 of 2 independent searches ended within 0.01 J/m² of PET-MAD's lowest. r²SCAN relaxed 3 forms, and the lowest that kept both leads' crystals whole is given. The faces, their terminations and orientation, and the repeat were chosen, and not searched. The interfaces were kept sharp, so mixing and reaction weren't tried.", "resistance": "Landauer transmission at zero bias between two semi-infinite perfect crystals, from plane-wave PAW DFT in our DFT code, in r²SCAN, PBEsol, LAK (the meta-GGA of Lebeda, Aschebrock and Kümmel) and PBEsol+SOC (with spin–orbit coupling), all on one structure. The junction's potential comes from a slab of 270 atoms, with about 15 Å or more of each crystal, k-points that span 38 Å or more, a Gaussian smearing of 0.1 eV and no search for lower electronic states. Each crystal's potential comes from a bulk run of its own. The plane waves fade out smoothly around 570 eV in r²SCAN, 360 eV in PBEsol, 570 eV in LAK and 360 eV in PBEsol+SOC. The conductance per area, G, is averaged over the electrons' energies at 300 K, with the atoms at rest, and is summed over 58 inequivalent k-points in r²SCAN, on a fixed mesh of 14×8. With G₁ and G₂ the perfect crystals' ballistic conductances, the specific resistance is 1/G − (1/G₁ + 1/G₂)/2, a formula that takes the arriving electrons' directions to be randomised. 1 fΩ m² is 10⁻¹⁵ Ω m².", "adhesion": "The work of adhesion parts two materials. A bare lead is left with a perfect, pure face, for which any atoms come from or go to its bulk. Each half keeps the stack's plane lattice, and was shaken and relaxed by r²SCAN, with no search for reconstructions. The energies are single points with 22 k-points and 0.15 eV of smearing, extrapolated to none, each with a search for lower electronic states, which tries other magnetic orders in r²SCAN only. PBEsol and RPBE use r²SCAN's structures, scaled evenly to their own mean volume of the two leads."}, "checks_and_errors": {"resistance": "This method missed its lab check. On sharp joins of 27 pairs of elemental metals, the main method differed from the resistances measured in cold, mostly sputtered multilayers by a factor of 1.8 on average, with 16 too high, and several off by over threefold. A magnet counted by a quarter of the sum of its two spins' resistances. Without the 4 pairs that mix most in those samples the mean factor was 1.6. Where two pairs' measurements differ by over 75%, it ordered them rightly 83% of the time. Through a layer of h-BN it was many orders of magnitude under the one measurement, whose transferred sheet may not have been in clean contact. We found no usable measurement for a conducting liner, a residue or a compound's join. As a second code, SIESTA with TBtrans repeated 88 of our smaller junctions in PBEsol, on the same structures and by the same formula. Of those, 53 had a liner or residue, and 81 were drawn at random. It gave no result on 2 more. It hadn't finished 2 more. Our DFT code's whole resistance differed from SIESTA's by a median 1.9%, and by at most 17%.", "adhesion": "Works of adhesion missed our lab check, on 12 similar pairs, nearly all with Cu. Clean cells at 0 K differed from the measurements, most of which were made hot, by 99% of their size on average (10 too high).", "our_tests_of_these_stacks": "In 12 stacks, longer leads with refined k-points moved the resistance by under 4%, but by 9% through graphene. In eight, denser k-points moved the work by under 1%. Relaxing 4 Å more of each lead moved the work by up to 3%, and the resistance by up to 4% in six joins and by 5, 9 and 21% through three crystalline films. In 12 joins drawn at random, a search of twice the effort from another seed found a form over 0.01 J/m² lower once, by 0.02 J/m². Another orientation can change both values far more. ", "limits": "A real join is often rough, mixed or contaminated. A small repeat has no widely spaced misfit dislocations, and fixes the crystals' orientation and strain."}, "layers_in_r²SCAN": {"lower Ir": {"crystal": "fcc", "surface_cells": 13, "principal_strains_in_the_plane_percent": [1.0, -0.5], "strain_along_the_normal_percent": -0.1}, "upper RuSi": {"crystal": "CsCl type", "surface_cells": 7, "principal_strains_in_the_plane_percent": [0.5, -1.0], "strain_along_the_normal_percent": 0.4, "least_angle_between_its_closest_rows_and_those_of_the_crystal_below_deg": 0}, "atoms_added_to_the_lower_and_the_upper_lead's_perfect_face": [0, 0]}, "resistance": {"by_method": {"r²SCAN": {"specific_resistance_fOhm_m2": 3.31, "conductance_per_fOhm_m2": 0.2067, "perfect_crystal's_ballistic_conductance_per_fOhm_m2": {"lower Ir": 1.88, "upper RuSi": 0.396}, "percent_of_channels_reflected": {"lower Ir": 89.0, "upper RuSi": 47.8}, "percent_that_must_reflect_for_want_of_a_channel_at_the_same_wavevector_of_this_cell": {"lower Ir": 79.0, "upper RuSi": 0.0}, "change_in_the_resistance_on_every_other_k_point_percent": 0.4}, "PBEsol": {"specific_resistance_fOhm_m2": 3.03, "conductance_per_fOhm_m2": 0.2219, "perfect_crystal's_ballistic_conductance_per_fOhm_m2": {"lower Ir": 1.9, "upper RuSi": 0.411}, "percent_of_channels_reflected": {"lower Ir": 88.3, "upper RuSi": 46.1}, "percent_that_must_reflect_for_want_of_a_channel_at_the_same_wavevector_of_this_cell": {"lower Ir": 78.0, "upper RuSi": 0.0}, "change_in_the_resistance_on_every_other_k_point_percent": 1.1}, "LAK": {"specific_resistance_fOhm_m2": 3.39, "conductance_per_fOhm_m2": 0.2045, "perfect_crystal's_ballistic_conductance_per_fOhm_m2": {"lower Ir": 1.84, "upper RuSi": 0.405}, "percent_of_channels_reflected": {"lower Ir": 88.9, "upper RuSi": 49.6}, "percent_that_must_reflect_for_want_of_a_channel_at_the_same_wavevector_of_this_cell": {"lower Ir": 78.0, "upper RuSi": 1.0}, "change_in_the_resistance_on_every_other_k_point_percent": 0.2}, "PBEsol+SOC": {"specific_resistance_fOhm_m2": 3.21, "conductance_per_fOhm_m2": 0.2104, "perfect_crystal's_ballistic_conductance_per_fOhm_m2": {"lower Ir": 1.81, "upper RuSi": 0.395}, "percent_of_channels_reflected": {"lower Ir": 88.4, "upper RuSi": 46.7}, "percent_that_must_reflect_for_want_of_a_channel_at_the_same_wavevector_of_this_cell": {"lower Ir": 78.0, "upper RuSi": 0.0}, "change_in_the_resistance_on_every_other_k_point_percent": 0.1}}, "range_across_methods_as_percent_of_their_mean": 11.1, "what_it_adds_to_a_via_of_10_by_10_nm_in_r²SCAN_ohm": 33.1, "specific_resistance_if_the_join_scattered_every_electron_at_random_from_r²SCAN's_leads_fOhm_m2": 1.53}, "adhesion": {"lower Ir | upper RuSi": {"work_of_adhesion_J_m2": {"r²SCAN": 3.87, "PBEsol": 4.2, "RPBE": 3.2}, "work_functions_of_the_parted_faces_in_r²SCAN_eV": {"lower half": 5.56, "upper half": 4.96}}}, "with_copper_for_comparison": {"Cu(111) | Ir(111)": {"specific_resistance_fOhm_m2": {"r²SCAN": 0.486, "PBEsol": 0.488, "LAK": 0.503, "PBEsol+SOC": 0.496}, "work_of_adhesion_J_m2": {"r²SCAN": 3.39, "PBEsol": 3.57, "RPBE": 2.62}}, "Cu(111) | B2 RuSi(110)": {"specific_resistance_fOhm_m2": {"r²SCAN": 3.56, "PBEsol": 3.29, "LAK": 3.57}, "work_of_adhesion_J_m2": {"r²SCAN": 2.56, "PBEsol": 2.82, "RPBE": 1.94}}}, "bonds_and_charges_in_r²SCAN": {"lower Ir | upper RuSi": {"spacing_of_the_two_first_layers_A": 2.2, "their_ranges_of_heights_A": [0.27, 0.27], "pairs_of_the_two_materials": {"Ir-Si": {"shortest_A": 2.44, "within_3.02_A": {"per_nm2": 21.5, "mean_A": 2.59}}, "Ir-Ru": {"shortest_A": 2.66, "within_3.43_A": {"per_nm2": 27.5, "mean_A": 2.86}}}, "atoms_at_the_interface": {"lower Ir": {"Ir": {"atoms": 13, "mean_bader_charge_e": -0.27}}, "upper RuSi": {"Si": {"atoms": 7, "mean_bader_charge_e": 0.91}, "Ru": {"atoms": 7, "mean_bader_charge_e": -0.6}}}}, "the leads' deeper relaxed planes": {"lower Ir": {"Ir": {"atoms": 26, "mean_bader_charge_e": 0.01}}, "upper RuSi": {"Si": {"atoms": 14, "mean_bader_charge_e": 0.84}, "Ru": {"atoms": 14, "mean_bader_charge_e": -0.76}}}, "net_bader_charge_e_per_nm2": {"lower Ir": -4.0, "upper RuSi": 4.0}}, "structure": {"about": "The relaxed slab. Its first 26 atoms and its next 28 are perfect crystal, which the lower and the upper lead continue.", "cell_A": [[7.1652, 0.0, 0.0], [2.474, 11.6725, 0.0], [0.0, 0.0, 33.0]], "atoms_A": [["Ir", 3.059, 4.79, 8.717], ["Ir", 2.527, 7.484, 8.717], ["Ir", 9.161, 10.177, 8.717], ["Ir", 6.156, 1.198, 8.717], ["Ir", 5.624, 3.892, 8.717], ["Ir", 5.093, 6.586, 8.717], ["Ir", 4.562, 9.279, 8.717], ["Ir", 1.556, 0.301, 8.717], ["Ir", 1.025, 2.994, 8.717], ["Ir", 7.659, 5.688, 8.717], ["Ir", 7.127, 8.382, 8.717], ["Ir", 6.596, 11.075, 8.717], ["Ir", 3.59, 2.096, 8.717], ["Ir", 2.032, 5.987, 6.5], ["Ir", 8.666, 8.681, 6.5], ["Ir", 8.135, 11.375, 6.5], ["Ir", 5.129, 2.396, 6.5], ["Ir", 4.598, 5.09, 6.5], ["Ir", 4.066, 7.783, 6.5], ["Ir", 3.535, 10.477, 6.5], ["Ir", 0.53, 1.498, 6.5], ["Ir", 7.163, 4.192, 6.5], ["Ir", 6.632, 6.885, 6.5], ["Ir", 6.101, 9.579, 6.5], ["Ir", 3.095, 0.6, 6.5], ["Ir", 2.564, 3.294, 6.5], ["Si", 4.327, 6.855, 23.776], ["Si", 9.129, 10.19, 23.776], ["Si", 4.291, 1.853, 23.776], ["Si", 1.927, 5.188, 23.776], ["Si", 6.728, 8.523, 23.776], ["Si", 1.89, 0.185, 23.776], ["Si", 6.691, 3.52, 23.776], ["Ru", 4.309, 4.354, 23.776], ["Ru", 1.945, 7.689, 23.776], ["Ru", 6.746, 11.024, 23.776], ["Ru", 1.908, 2.686, 23.776], ["Ru", 6.71, 6.021, 23.776], ["Ru", 4.346, 9.356, 23.776], ["Ru", 6.673, 1.019, 23.776], ["Si", 3.145, 8.523, 25.844], ["Si", 5.473, 0.185, 25.844], ["Si", 3.109, 3.52, 25.844], ["Si", 7.91, 6.855, 25.844], ["Si", 5.546, 10.19, 25.844], ["Si", 0.708, 1.853, 25.844], ["Si", 5.509, 5.188, 25.844], ["Ru", 3.127, 6.021, 25.844], ["Ru", 7.928, 9.356, 25.844], ["Ru", 3.09, 1.019, 25.844], ["Ru", 7.892, 4.354, 25.844], ["Ru", 5.528, 7.689, 25.844], ["Ru", 3.164, 11.024, 25.844], ["Ru", 5.491, 2.686, 25.844], ["Ir", 6.172, 1.242, 15.417], ["Ir", 5.628, 3.924, 15.316], ["Ir", 5.067, 6.55, 15.358], ["Ir", 4.503, 9.309, 15.567], ["Ir", 1.57, 0.343, 15.318], ["Ir", 1.028, 3.026, 15.308], ["Ir", 7.641, 5.693, 15.311], ["Ir", 7.094, 8.345, 15.333], ["Ir", 6.607, 11.086, 15.568], ["Ir", 3.612, 2.141, 15.348], ["Ir", 3.044, 4.784, 15.311], ["Ir", 2.496, 7.469, 15.389], ["Ir", 9.14, 10.173, 15.3], ["Ir", 5.115, 2.39, 13.117], ["Ir", 4.57, 5.086, 13.118], ["Ir", 4.036, 7.784, 13.141], ["Ir", 3.527, 10.478, 13.158], ["Ir", 0.521, 1.493, 13.122], ["Ir", 7.136, 4.187, 13.087], ["Ir", 6.591, 6.884, 13.129], ["Ir", 6.08, 9.573, 13.166], ["Ir", 3.094, 0.593, 13.153], ["Ir", 2.551, 3.287, 13.108], ["Ir", 1.999, 5.984, 13.096], ["Ir", 8.639, 8.681, 13.142], ["Ir", 8.123, 11.37, 13.151], ["Ir", 4.086, 3.58, 10.901], ["Ir", 3.548, 6.292, 10.913], ["Ir", 3.023, 8.987, 10.927], ["Ir", 0.017, -0.005, 10.912], ["Ir", 6.657, 2.685, 10.905], ["Ir", 6.11, 5.387, 10.905], ["Ir", 5.577, 8.09, 10.921], ["Ir", 5.065, 10.775, 10.932], ["Ir", 2.057, 1.785, 10.904], ["Ir", 1.521, 4.489, 10.902], ["Ir", 8.145, 7.192, 10.915], ["Ir", 7.613, 9.881, 10.917], ["Ir", 4.626, 0.891, 10.923], ["Si", 0.694, 1.823, 17.406], ["Si", 5.521, 5.186, 17.48], ["Si", 3.114, 8.514, 17.509], ["Si", 5.504, 0.196, 17.516], ["Si", 3.093, 3.504, 17.457], ["Si", 7.918, 6.868, 17.446], ["Si", 5.544, 10.193, 17.598], ["Ru", 3.18, 10.959, 17.651], ["Ru", 5.462, 2.628, 17.678], ["Ru", 3.167, 6.084, 17.659], ["Ru", 7.907, 9.442, 17.642], ["Ru", 3.064, 0.934, 17.676], ["Ru", 7.901, 4.348, 17.675], ["Ru", 5.56, 7.785, 17.664], ["Si", 6.686, 3.515, 19.603], ["Si", 4.35, 6.86, 19.632], ["Si", 9.129, 10.19, 19.667], ["Si", 4.268, 1.849, 19.641], ["Si", 1.94, 5.19, 19.597], ["Si", 6.74, 8.52, 19.669], ["Si", 1.877, 0.189, 19.671], ["Ru", 6.678, 0.995, 19.671], ["Ru", 4.311, 4.357, 19.655], ["Ru", 1.935, 7.712, 19.659], ["Ru", 6.746, 11.016, 19.723], ["Ru", 1.91, 2.673, 19.667], ["Ru", 6.712, 6.035, 19.656], ["Ru", 4.34, 9.36, 19.718], ["Si", 5.511, 5.185, 21.685], ["Si", 3.137, 8.515, 21.714], ["Si", 5.48, 0.192, 21.714], ["Si", 3.104, 3.522, 21.685], ["Si", 7.907, 6.847, 21.699], ["Si", 5.545, 10.189, 21.721], ["Si", 0.712, 1.86, 21.7], ["Ru", 5.494, 2.684, 21.722], ["Ru", 3.12, 6.025, 21.719], ["Ru", 7.931, 9.35, 21.746], ["Ru", 3.091, 1.021, 21.744], ["Ru", 7.889, 4.355, 21.721], ["Ru", 5.526, 7.684, 21.739], ["Ru", 3.162, 11.027, 21.748]]}, "run_times": ["r²SCAN relaxation of a bulk crystal, in our DFT code (1 atoms): 6 s on 8 vCPUs (AMD EPYC).", "r²SCAN relaxation of a bulk crystal, in our DFT code (2 atoms): 9 s on 16 vCPUs (AMD EPYC).", "r²SCAN relaxation of the bulk crystals on their common plane lattice, in our DFT code (1 atoms): 200 s on 16 vCPUs (Intel Xeon).", "search for the stack's forms with the learned potentials PET-MAD-XS and PET-MAD, 2 runs (135 atoms): 422 to 706 s each on 16 vCPUs (AMD EPYC, Intel Xeon).", "r²SCAN relaxation of the stack, in our DFT code, 3 runs (134 to 135 atoms): 825 to 1,490 s each on 16 vCPUs (AMD EPYC, Intel Xeon).", "r²SCAN single point of a strained bulk crystal, in our DFT code (1 atoms): 132 s on 16 vCPUs (Intel Xeon).", "r²SCAN single point, in our DFT code (135 atoms): 2,593 s on 32 vCPUs (Intel Xeon).", "r²SCAN relaxation of one of the parted halves, in our DFT code, 2 runs (65 to 70 atoms): 109 to 196 s each on 16 vCPUs (AMD EPYC).", "r²SCAN single point, in our DFT code, 2 runs (65 to 70 atoms): 1,593 to 2,277 s each on 16 vCPUs (AMD EPYC, Intel Xeon).", "PBEsol relaxation of a bulk crystal, in our DFT code (1 atoms): 5 s on 8 vCPUs (AMD EPYC).", "PBEsol relaxation of a bulk crystal, in our DFT code (2 atoms): 9 s on 16 vCPUs (AMD EPYC).", "PBEsol single point, in our DFT code, 2 runs (65 to 70 atoms): 373 to 1,013 s each on 16 vCPUs (AMD EPYC, Intel Xeon).", "RPBE relaxation of a bulk crystal, in our DFT code (1 atoms): 5 s on 8 vCPUs (AMD EPYC).", "RPBE relaxation of a bulk crystal, in our DFT code (2 atoms): 20 s on 16 vCPUs (Intel Xeon).", "RPBE single point, in our DFT code, 2 runs (65 to 70 atoms): 297 to 648 s each on 16 vCPUs (AMD EPYC).", "PBEsol single point, in our DFT code (135 atoms): 43 s on one H100.", "RPBE single point, in our DFT code (135 atoms): 46 s on one H100.", "r²SCAN transmission in our DFT code (270 atoms): 170 s on one H100.", "PBEsol transmission in our DFT code (270 atoms): 112 s on one H100.", "LAK transmission in our DFT code (270 atoms): 175 s on one H100.", "PBEsol+SOC transmission in our DFT code (270 atoms): 633 s on one H100."]}